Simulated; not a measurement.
{"formula": "LaRhO3", "space_group": "Pnma", "property": "point defect", "of": {"defect": "interstitial O"}, "method": {"name": "r²SCAN supercell at one k-point, searched from several starting structures in PBEsol, corrected for its size, and set against HSE06's band edges", "program": "VASP 6.6.1, with our DFT code for the band edges and the permittivity, and pydefect 0.10.1 for the correction", "known_error": "This sort of defect wasn't checked systematically, but donors' levels deeper than 0.1 eV were 0.4 eV from measured ones on average, and anion vacancies' 0.6 eV; formation energies were 0.5 eV off for Schottky and Frenkel pairs, nearly all in halides, and a like calculation of neutral oxygen vacancies was 0.8 eV off."}, "notes": ["Charges from 0 to −2 were calculated, in a supercell of 80 atoms whose images lie 11.0 Å apart. There, at one mean-value k-point, away from Γ, VASP relaxed nine defect structures with PBEsol, and then, with r²SCAN, the best at each charge that the defect held. A relaxation stops, often at its first step in the second functional, once it is predicted to gain under 4 meV more in the first or 8 meV in the second, and that gain is counted. One that runs out of steps may have up to 50 meV left. The size correction (after Kumagai and Oba) uses a static permittivity of 21 to 22 by axis.", "Only its likeliest places were calculated, so a lower one may have been missed. Only the nearest neighbours are listed, so longer bonds may be left out."], "caution": "Some of these results are doubtful; see the notes after them.", "structure": {"cell": {"a": 5.751, "b": 7.904, "c": 5.516}, "sites": [["La", "4c", 0.0616, 0.25, 0.4843], ["Rh", "4a", 0, 0, 0], ["O", "4c", 0.4759, 0.25, 0.5966], ["O", "8d", 0.2004, 0.5493, 0.6951]], "relaxed_in": "r²SCAN", "starting_structure": "a measured one from the Crystallography Open Database"}, "values": {"stable_charges": null, "transition_levels": null, "formation_energy_with_fermi_level_at_valence_band_top_eV": null, "formation_energy_with_fermi_level_in_mid_gap_eV": null}, "ground_state": {"method": "r²SCAN", "program": "our DFT code", "energy_above_hull_meV_per_atom": 0, "magnetic_order": "none"}, "notes_on_the_results": {"notes": ["The band edges are HSE06's, by our DFT code, 2.1 eV apart. Aligned by the mean electrostatic potential, HSE06's valence-band top lies 1.00 eV below r²SCAN's, and its conduction-band bottom 0.32 eV above r²SCAN's, whose gap is 0.81 eV with the supercell's settings. Unless it is said below, a deep level stays put while those edges move, so its depth changes by that edge's shift.", "The defect's levels aren't settled, since at a charge of −2 a run didn't finish or didn't settle.", "The study goes on without counting those runs of the defect, so none of the numbers below is settled. As the Fermi level rises through the gap, the defect's charge goes from 0 to −2. (0/−2) lies 1.90 eV above the valence-band top and 0.23 eV below the conduction-band bottom. It takes more than one electron at once (negative U), and there the charge −1 lies 1.30 eV higher with its hole self-trapped (and its self-interaction taken out).", "At a charge of −2, it has 2 La at 2.02 to 2.10 Å and 2 O at 2.35 to 2.44 Å, and one O atom has moved 0.9 Å away from it. At a charge of 0, it has 1 O at 1.47 Å, and one O atom has moved 0.8 Å away from it.", "Formation energy, not settled: 2.96 eV with the Fermi level in mid-gap (2.96 eV at the valence-band top and 2.50 eV at the conduction-band bottom), under the conditions of growth that favour the defect most, with a chemical potential, counted from the element at 0 K, of −1.10 eV for O, in equilibrium with O₂ gas at 1000 K and 1 bar. Under the conditions that favour it least, it costs 0.73 eV more.", "At a charge of −2 at least one starting structure didn't settle, or rearranged the whole cell, and is left out. No run was made at a positive charge, since the search stops where PBEsol shows no level of the defect's own for more holes, so such a state isn't ruled out. That near the conduction-band bottom, and at so high a charge, (0/−2) may not lie in the gap at all, given the error of the correction for the cell's size.", "These further numbers aren't settled. The distortion that traps the hole costs 0.39 eV, so that its light would peak at 1.15 eV.", "The remaining notes are on the crystal's structure and ground state.", "Learned potentials relaxed some other structures of this formula and put them higher, and DFT didn't calculate them, so one may still be lower.", "In our tests on compounds of Rh, Ir, Pd, Pt or Au with oxygen or a halogen, so narrow a gap in r²SCAN was typically 45 to 65% narrower than HSE06's, which may itself be too wide."]}, "run_times": {"this_property": ["Our DFT code, r²SCAN single point (20 atoms, 36 k-points): 9 s on 4 vCPUs (AMD EPYC).", "Our DFT code, HSE06 single point with band energies (20 atoms, 64 k-points, bands at 1 k-point): 3.4 min on 16 vCPUs (AMD EPYC).", "Our DFT code, r²SCAN single point with band energies (20 atoms, 90 k-points, bands at 4 k-points): 16 s on 4 vCPUs (AMD EPYC).", "Our DFT code, r²SCAN DFPT Γ-point phonons, permittivity and Born charges with their ground state (20 atoms, 96 k-points, further k-points of its own for the field's response): 2.0 min on 16 vCPUs (AMD EPYC).", "pydefect, finite-size charge corrections, 11 runs: 2 to 4 s each on 4 vCPUs (AMD EPYC), summing to 29 s.", "Its runs, timed or not, include those on the perfect crystal, and any on an element, but not those behind its hull of competing phases."]}}